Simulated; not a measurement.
{"formula": "SrCaGe4", "space_group": "Immm", "property": "electric field gradients and quadrupole couplings", "method": {"name": "r²SCAN", "program": "dft", "known_error": "In our tests on 74 crystals, 83 quadrupole couplings of various elements lay typically 10% from the measured ones, and within 25% four times in five, though small ones can be far off."}, "notes": ["The gradients are for atoms at rest. Vzz is the tensor's principal value of largest size. A coupling is the size of eQVzz/h, for the isotope's tabulated quadrupole moment Q (Stone, IAEA, INDC(NDS)-0833, 2021)."], "caution": "Some of these results are doubtful; see the notes after them.", "structure": {"cell": {"a": 4.02, "b": 8.298, "c": 8.847}, "sites": [["Sr", "2a", 0, 0, 0], ["Ca", "2c", 0.5, 0.5, 0], ["Ge", "8l", 0, 0.3392, 0.2413]], "relaxed_in": "r²SCAN", "starting_structure": "a calculated one from the Alexandria database"}, "values": {"sites": {"Sr": {"Vzz_1e21_V_per_m2": 1.69, "asymmetry": 0.83, "isotope": "87Sr", "quadrupole_coupling_size_MHz": 12.5, "highest_NQR_line_MHz": 1.96}, "Ca": {"Vzz_1e21_V_per_m2": -1.42, "asymmetry": 0.88, "Vzz_axis": "along a", "isotope": "43Ca", "quadrupole_coupling_size_MHz": 1.41, "highest_NQR_line_MHz": 0.276}, "Ge": {"Vzz_1e21_V_per_m2": 8.0, "asymmetry": 0.46, "isotope": "73Ge", "quadrupole_coupling_size_MHz": 37.9, "highest_NQR_line_MHz": 6.21}}}, "ground_state": {"method": "r²SCAN", "program": "dft", "energy_above_hull_meV_per_atom": 108, "magnetic_order": "none"}, "notes_on_the_results": {"notes": ["At Sr and Ge, a coarser mesh of k-points may change the gradient by up to a quarter, or by 0.04 × 10²¹ V/m² where it is small.", "Where the asymmetry is near 1, Vzz's sign and axis say little."]}, "run_times": {"this_property": ["r²SCAN single point with electric field gradients (6 atoms, 2,880 k-points): 15 s on 16 vCPUs (AMD EPYC).", "r²SCAN single point with electric field gradients (6 atoms, 1,280 k-points): 22 s on 4 vCPUs (AMD EPYC).", "Together these used 5.5 vCPU-minutes."]}}